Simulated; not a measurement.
{"material": "amorphous SiO₂/largely crystalline HfO₂ with an oxide layer of 50% B and 50% Sr", "family": "dipole layers between amorphous silica and largely crystalline hafnia", "design": {"dopant": "B", "codopant": "Sr", "share": 50}, "added_cations_1e14_per_cm2": {"B": 3.63, "Sr": 3.63}, "method": "Learned potentials made this structure. NEP89 quenched the two films, and PET-MAD relaxed them, and then, with every mass set to 25 u, melted the middle of the stack at 5000 K, held it at 3200 K for 4.5 ps, cooled it to 1400 K in 9 ps and then to 100 K, and relaxed it. r²SCAN at 500 eV (PAW, Γ point, dipole correction) then relaxed it for up to 12 steps, towards 0.12 eV/Å. Atoms tagged 0 stayed where the potentials put them, and those tagged 2 moved as one body. The undoped stacks' and crystalline oxides' values were calculated beforehand in the DFT code, with the same PAW files. A threshold shift is the vacuum step of a blank, which is the same stack with a layer of HfO₂, less this stack's.", "check_against_measurements": "This method missed its check: for six elements, differences between mean shifts were 0.32 V off, where 0.25 was allowed and predicting no change gives 0.44. That supports a large change's direction, and not its size. The other quantities are unchecked. No measured shift was compared for B. Measured with Sr alone, in other stacks: the most negative of five caps of unknown dose (Kirsch et al., Applied Physics Letters, 2008), whose shifts were 0.25 to 0.6 V in size (Sivasubramani et al., VLSI Symposium 2007).", "limits": "There is no silicon channel, gate metal or fixed charge, and the layer was put at the interface by hand. The potentials have no explicit long-range electrostatics. PET-MAD's energies favour large dipoles more than r²SCAN's do, so it probably exaggerates differences between layers. The slab's free faces can set its gap. The melt's height is fixed by an assumed volume for each oxide, which the added thickness mostly repeats.", "note": "This is one small glass. Its step scatters from glass to glass by 0.6 to 1.2 V, depending on the layer, so only the mean of many is a prediction. A state's shares are as the DFT code divides it among the atoms, and another division would give other shares.", "zero_of_the_shifts": "The blank only adds HfO₂ to HfO₂, which should shift nothing, yet its vacuum step lies 0.26 ± 0.05 V from that of the stack with no layer, for an unknown cause. So the zero of these shifts is unsure by about that much, and those from the blank were mostly more negative than the measured ones.", "threshold_shift_of_all_cells_V": {"mean": -0.779, "standard_error": 0.09, "cells": 127, "mean_from_the_stack_with_no_layer": -0.516}, "r2SCAN": {"vacuum_step_hafnia_less_silica_eV": -1.039, "slab_gap_eV": 4.407, "highest_filled_state_shares": {"Si": 0.04, "O": 0.94, "Hf": 0.0, "Sr": 0.01, "B": 0.0}, "lowest_empty_state_shares": {"Si": 0.0, "O": 0.41, "Hf": 0.57, "Sr": 0.01, "B": 0.0}, "threshold_shift_V": 0.188, "largest_force_left_eV_per_angstrom": 0.11, "dopants": {"B": {"effective_coordination_number": 3.22, "oxygen_bond_angstrom": 1.401, "share_of_its_oxygens_on_Si": 0.46, "share_of_its_oxygens_on_Hf": 0.54}, "Sr": {"effective_coordination_number": 4.88, "oxygen_bond_angstrom": 2.528, "share_of_its_oxygens_on_Si": 0.37, "share_of_its_oxygens_on_Hf": 0.63}}, "Si_O_Si_bridges": 43, "oxygens_on_one_Si": 10, "O_O_bonds": 0}, "structure_from_the_learned_potentials": {"cell_angstrom": [10.5, 10.5, 29.0], "elements": "Si O Si O O O O O O Si O O O O Si Si O Si O Si O O O O Si O Si Si O O Si O O Si Si Si O O O Si O Si O O O Si Si Si Si O O O O O O O O O O O Si Si O O Si O O Si O O O O O O O Hf Hf O O Hf O O O Hf O O Hf O Hf O O Hf O Hf O O Hf Hf O O Hf O O Hf O O O O Hf Hf Hf O O O O O Hf O Hf O O O O O O O O Hf Hf O O O Hf Hf Hf O O O O O O Hf Hf O Sr Sr B O O O O O Sr B O O O B B O O Sr", "tags": "000101000011010100011110011110011111011001010010000110010001110111100011112121111121212121212111112212112121222211122122222112111221221212221222111111111111111111", "positions_angstrom": [[9.522, 5.212, 6.537], [1.116, 10.161, 7.747], [8.882, 2.516, 6.53], [10.413, 9.93, 14.475], [2.77, 6.05, 5.704], [7.841, 1.279, 13.016], [8.828, 3.955, 5.753], [6.67, 3.954, 9.103], [2.35, 8.626, 5.822], [1.227, 9.735, 6.158], [8.492, 7.646, 10.404], [8.995, 3.469, 12.758], [7.623, 1.512, 6.263], [4.274, 8.053, 10.388], [9.323, 7.994, 6.476], [3.472, 4.528, 9.26], [2.025, 3.406, 5.442], [4.542, 7.228, 8.987], [2.175, 1.933, 7.493], [0.596, 0.861, 14.024], [8.639, 1.241, 10.503], [0.107, 1.365, 8.976], [3.102, 2.279, 12.231], [5.944, 7.46, 8.169], [6.15, 8.318, 6.789], [3.665, 9.009, 12.947], [8.12, 8.423, 11.791], [9.871, 7.973, 9.579], [2.353, 0.922, 10.092], [8.635, 5.38, 7.904], [1.447, 2.0, 6.035], [5.984, 7.587, 14.952], [6.178, 1.829, 10.984], [6.173, 6.692, 13.568], [9.978, 3.824, 11.509], [1.842, 1.715, 11.491], [1.71, 0.561, 5.314], [4.254, 3.159, 9.651], [4.834, 6.721, 12.683], [3.375, 7.465, 6.273], [9.518, 6.581, 5.694], [7.447, 0.898, 11.509], [7.717, 8.217, 6.369], [4.558, 5.694, 9.459], [3.365, 7.484, 7.898], [2.111, 4.739, 6.418], [1.385, 6.012, 11.061], [8.258, 4.146, 8.88], [6.875, 0.624, 7.429], [3.033, 4.495, 7.714], [9.944, 7.774, 7.983], [8.502, 6.156, 16.057], [0.625, 2.764, 11.174], [5.924, 9.937, 6.881], [8.842, 2.826, 8.128], [10.014, 9.556, 9.873], [4.935, 7.755, 5.817], [0.576, 4.932, 6.916], [10.242, 9.147, 5.788], [0.56, 7.043, 10.138], [9.348, 0.422, 9.299], [5.781, 2.632, 9.578], [5.98, 1.523, 8.421], [0.314, 5.183, 12.019], [3.793, 7.764, 11.965], [9.068, 4.289, 10.265], [7.193, 9.769, 11.528], [1.67, 0.915, 8.645], [10.326, 1.927, 6.158], [8.086, 10.448, 8.274], [2.176, 4.904, 10.166], [2.395, 6.889, 11.949], [10.396, 1.019, 17.845], [2.968, 6.507, 17.799], [1.414, 4.671, 23.681], [3.137, 7.618, 19.454], [8.42, 6.116, 22.151], [8.432, 1.04, 20.112], [1.138, 3.524, 19.39], [10.052, 2.164, 19.473], [1.372, 8.731, 19.616], [2.791, 1.134, 17.712], [6.663, 2.28, 21.675], [1.31, 10.095, 18.131], [1.408, 2.228, 23.618], [6.456, 5.162, 13.944], [3.163, 3.523, 23.257], [3.634, 9.213, 18.246], [6.664, 3.53, 23.261], [1.46, 0.989, 19.999], [4.918, 9.922, 23.678], [2.934, 2.314, 19.49], [10.161, 7.523, 21.66], [1.61, 5.034, 18.074], [0.024, 6.402, 17.751], [1.473, 6.23, 19.973], [9.688, 7.871, 16.513], [6.883, 2.265, 19.462], [6.668, 10.25, 21.864], [8.42, 9.928, 23.675], [6.603, 5.84, 19.438], [3.168, 4.994, 21.866], [5.529, 9.477, 16.206], [10.217, 7.402, 19.549], [10.164, 10.249, 21.854], [4.852, 6.564, 20.022], [3.162, 2.273, 21.67], [1.262, 4.153, 16.279], [4.918, 0.865, 22.155], [10.167, 8.777, 23.244], [1.415, 0.862, 22.143], [10.156, 2.277, 21.664], [9.575, 8.819, 18.306], [3.986, 3.984, 15.076], [8.507, 6.271, 20.044], [8.416, 2.235, 23.627], [4.918, 6.113, 22.154], [6.953, 6.789, 17.739], [3.169, 8.776, 23.248], [6.678, 7.528, 21.669], [3.171, 7.522, 21.665], [3.169, 10.246, 21.857], [4.912, 4.674, 23.686], [6.651, 1.128, 17.829], [7.736, 2.807, 14.771], [1.417, 7.48, 23.613], [4.773, 1.309, 19.652], [4.83, 0.392, 17.546], [2.826, 2.791, 16.116], [8.427, 7.484, 23.626], [6.666, 5.001, 21.872], [7.87, 8.899, 15.88], [8.415, 0.869, 22.149], [1.416, 6.108, 22.147], [5.967, 3.744, 15.215], [4.91, 2.231, 23.631], [8.557, 3.237, 18.808], [4.922, 7.481, 23.624], [8.417, 4.678, 23.682], [10.166, 4.995, 21.861], [5.982, 4.022, 19.374], [6.672, 8.778, 23.254], [10.163, 3.524, 23.253], [1.418, 9.922, 23.668], [8.514, 0.848, 16.3], [9.98, 4.876, 14.628], [7.387, 5.906, 16.782], [1.128, 8.827, 16.624], [4.716, 1.694, 15.951], [9.473, 8.836, 12.591], [1.076, 0.638, 12.494], [7.367, 7.357, 12.724], [4.172, 0.721, 13.501], [6.534, 8.658, 15.708], [10.238, 7.578, 14.506], [6.649, 4.741, 16.703], [3.256, 3.652, 17.984], [10.062, 8.741, 13.821], [8.57, 2.358, 13.663], [1.872, 1.322, 14.935], [9.878, 1.922, 14.315], [3.377, 7.924, 15.852]]}, "structure_after_r2SCAN": {"cell_angstrom": [10.5, 10.5, 29.0], "elements": "Si O Si O O O O O O Si O O O O Si Si O Si O Si O O O O Si O Si Si O O Si O O Si Si Si O O O Si O Si O O O Si Si Si Si O O O O O O O O O O O Si Si O O Si O O Si O O O O O O O Hf Hf O O Hf O O O Hf O O Hf O Hf O O Hf O Hf O O Hf Hf O O Hf O O Hf O O O O Hf Hf Hf O O O O O Hf O Hf O O O O O O O O Hf Hf O O O Hf Hf Hf O O O O O O Hf Hf O Sr Sr B O O O O O Sr B O O O B B O O Sr", "tags": "000101000011010100011110011110011111011001010010000110010001110111100011112121111121212121212111112212112121222211122122222112111221221212221222111111111111111111", "positions_angstrom": [[9.522, 5.212, 6.537], [1.116, 10.161, 7.747], [8.882, 2.516, 6.53], [10.384, 9.901, 14.345], [2.77, 6.05, 5.704], [7.802, 1.263, 12.985], [8.828, 3.955, 5.753], [6.67, 3.954, 9.103], [2.35, 8.626, 5.822], [1.227, 9.735, 6.158], [8.419, 7.698, 10.286], [8.987, 3.418, 12.642], [7.623, 1.512, 6.263], [4.262, 8.08, 10.361], [9.323, 7.994, 6.476], [3.464, 4.544, 9.259], [2.025, 3.406, 5.442], [4.542, 7.228, 8.987], [2.175, 1.933, 7.493], [0.613, 0.823, 13.916], [8.627, 1.252, 10.48], [0.115, 1.376, 8.98], [3.139, 2.202, 12.226], [5.944, 7.46, 8.169], [6.15, 8.318, 6.789], [3.684, 8.982, 12.94], [8.037, 8.452, 11.677], [9.852, 7.993, 9.566], [2.394, 0.897, 10.063], [8.635, 5.38, 7.904], [1.447, 2.0, 6.035], [5.977, 7.537, 14.804], [6.153, 1.849, 10.977], [6.163, 6.633, 13.429], [10.022, 3.799, 11.457], [1.877, 1.676, 11.464], [1.71, 0.561, 5.314], [4.241, 3.169, 9.642], [4.793, 6.668, 12.59], [3.375, 7.465, 6.273], [9.518, 6.581, 5.694], [7.426, 0.907, 11.468], [7.717, 8.217, 6.369], [4.56, 5.7, 9.465], [3.365, 7.484, 7.898], [2.111, 4.739, 6.418], [1.36, 6.023, 11.053], [8.258, 4.146, 8.88], [6.875, 0.624, 7.429], [3.033, 4.495, 7.714], [9.944, 7.774, 7.983], [8.473, 6.251, 15.811], [0.696, 2.765, 11.141], [5.924, 9.937, 6.881], [8.842, 2.826, 8.128], [10.028, 9.572, 9.854], [4.935, 7.755, 5.817], [0.576, 4.932, 6.916], [10.242, 9.147, 5.788], [0.504, 7.046, 10.155], [9.353, 0.429, 9.287], [5.765, 2.645, 9.564], [5.98, 1.523, 8.421], [0.323, 5.16, 12.004], [3.778, 7.757, 11.922], [9.116, 4.293, 10.225], [7.093, 9.796, 11.452], [1.67, 0.915, 8.645], [10.326, 1.927, 6.158], [8.086, 10.448, 8.274], [2.166, 4.938, 10.147], [2.362, 6.926, 11.92], [10.51, 1.015, 17.549], [3.009, 6.574, 17.477], [1.475, 4.728, 23.354], [3.18, 7.658, 19.137], [8.481, 6.173, 21.824], [8.51, 1.085, 19.79], [1.198, 3.564, 19.078], [10.133, 2.185, 19.136], [1.402, 8.763, 19.276], [2.905, 1.23, 17.408], [6.724, 2.338, 21.348], [1.484, 10.16, 17.828], [1.469, 2.285, 23.291], [6.5, 5.112, 13.758], [3.224, 3.58, 22.93], [3.673, 9.297, 17.974], [6.725, 3.587, 22.934], [1.557, 1.039, 19.678], [4.978, 9.979, 23.35], [3.011, 2.392, 19.187], [10.222, 7.58, 21.333], [1.665, 5.093, 17.776], [0.076, 6.441, 17.414], [1.532, 6.27, 19.649], [9.718, 7.929, 16.222], [6.961, 2.309, 19.151], [6.728, 10.307, 21.537], [8.481, 9.985, 23.348], [6.642, 5.905, 19.124], [3.228, 5.051, 21.538], [5.54, 9.551, 15.865], [10.248, 7.443, 19.221], [10.225, 10.306, 21.527], [4.883, 6.602, 19.701], [3.223, 2.33, 21.343], [1.302, 4.179, 16.003], [4.979, 0.922, 21.828], [10.228, 8.834, 22.916], [1.476, 0.919, 21.816], [10.217, 2.334, 21.337], [9.482, 8.796, 18.004], [4.034, 4.089, 14.84], [8.562, 6.295, 19.713], [8.477, 2.292, 23.3], [4.979, 6.17, 21.827], [6.919, 6.96, 17.472], [3.23, 8.833, 22.921], [6.739, 7.586, 21.342], [3.232, 7.579, 21.338], [3.23, 10.303, 21.53], [4.972, 4.731, 23.358], [6.7, 1.154, 17.541], [7.803, 2.851, 14.69], [1.478, 7.537, 23.286], [4.845, 1.363, 19.354], [4.891, 0.444, 17.256], [2.874, 2.865, 15.822], [8.488, 7.542, 23.299], [6.728, 5.058, 21.545], [7.869, 8.927, 15.558], [8.476, 0.926, 21.822], [1.478, 6.165, 21.82], [5.987, 3.741, 15.092], [4.971, 2.288, 23.304], [8.639, 3.2, 18.382], [4.984, 7.538, 23.297], [8.478, 4.736, 23.355], [10.227, 5.052, 21.534], [6.073, 4.065, 19.092], [6.734, 8.835, 22.926], [10.224, 3.582, 22.926], [1.479, 9.979, 23.341], [8.569, 0.811, 16.12], [9.906, 4.827, 14.538], [7.347, 6.056, 16.532], [1.186, 8.862, 16.38], [4.822, 1.799, 15.663], [9.386, 8.913, 12.439], [1.057, 0.579, 12.379], [7.31, 7.358, 12.577], [4.46, 0.688, 13.295], [6.538, 8.677, 15.443], [10.279, 7.554, 14.219], [6.62, 4.877, 16.51], [3.321, 3.737, 17.684], [10.044, 8.743, 13.619], [8.589, 2.351, 13.584], [1.888, 1.289, 14.804], [9.902, 1.894, 14.182], [3.371, 7.953, 15.468]]}, "run_times": ["melt and quench of 2 cells with the learned potential PET-MAD, 64 runs (162 atoms): 2,868 to 6,389 s each on 4 vCPUs (AMD EPYC).", "r²SCAN relaxation, 128 runs (162 atoms): 114 to 1,656 s each on 16 vCPUs (AMD EPYC, Intel Xeon).", "HSE06 single point, 4 runs (162 atoms): 556 to 766 s each on 16 vCPUs (AMD EPYC, Intel Xeon)."]}